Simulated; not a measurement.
{"formula": "Mg5AgZn4", "space_group": "P4/mmm", "property": "plasma frequency and Fermi velocity", "method": {"name": "r²SCAN", "program": "The DFT code and BoltzTraP2 26.3.1", "known_error": "In our tests on 28 metals, its plasma frequencies missed the measured ones by 13% in the median and were mostly too high, most of all in the magnets Fe and FeSn, at 1.7 and 2.6 times the measured."}, "notes": ["BoltzTraP2 interpolated the bands from 5166 irreducible k-points. The sums over the Fermi surface are at 300 K, without spin–orbit coupling. The plasma frequency is Drude's, unscreened. All electrons are taken to have one mean free path λ, which isn't calculated. Correlations that make electrons heavier are left out."], "values": {"plasma_frequency_eV": 7.46, "rms_fermi_velocity_1e5_m_per_s": 11.5, "resistivity_times_mean_free_path_1e-16_ohm_m2": 10.8, "lowest_plasma_frequency_eV": 6.75, "highest_plasma_frequency_eV": 7.79, "resistivity_times_mean_free_path_along_best_axis_1e-16_ohm_m2": 9.96, "resistivity_times_mean_free_path_along_worst_axis_1e-16_ohm_m2": 13.1}, "structure": {"cell": {"a": 3.302, "c": 16.051}, "sites": [["Mg", "1a", 0, 0, 0], ["Mg", "2g", 0, 0, 0.1981], ["Mg", "2g", 0, 0, 0.3979], ["Ag", "1d", 0.5, 0.5, 0.5], ["Zn", "2h", 0.5, 0.5, 0.0988], ["Zn", "2h", 0.5, 0.5, 0.2974]], "relaxed_in": "r²SCAN", "starting_structure": "a calculated one from the Alexandria database"}, "ground_state": {"method": "r²SCAN", "program": "dft", "energy_above_hull_meV_per_atom": 52, "magnetic_order": "none"}, "notes_on_the_results": {"notes": ["The plasma frequency is 7.79 eV in the ab plane and 6.75 along c, with a root mean square of 7.46. On their own k-mesh, these sums have 0.28 states per eV and atom at the Fermi level.", "The resistivity times λ is 9.96 × 10⁻¹⁶ Ω m² in the ab plane and 13.1 along c, with a harmonic mean of 10.8."]}, "run_times": {"this_property": ["r²SCAN single point with band energies (10 atoms, 288 k-points, bands at 56 k-points): 17 s on 4 vCPUs (AMD EPYC).", "r²SCAN single point with band energies, 14 runs (10 atoms, 288 k-points): from 8 s (bands at 128 k-points) to 25 s (bands at 1,292 k-points) on 16 vCPUs (AMD EPYC), summing to 4.2 min.", "BoltzTraP2, band interpolation and Boltzmann transport, 5 runs (10 atoms, 7 bands): from 9 s (128 irreducible k-points) to 34 s (1,890 irreducible k-points) on 4 vCPUs (AMD EPYC), summing to 83 s.", "BoltzTraP2, band interpolation and Boltzmann transport (10 atoms, 7 bands, 5,166 irreducible k-points): 3.3 min on 32 vCPUs (AMD EPYC).", "Together these used 3.0 vCPU-hours."]}}